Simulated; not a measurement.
{"step": "SiHCl3* → SiCl3* + H*", "covered_by": "Si*, 18 in the cell, or 15.6 a nm²", "face": "NiSi₂(111)", "about": "Part of a network of reactions for the thermal atomic layer deposition of NiSi2 on itself. The slab was cut from the crystal at rev-vdW-DF2's lattice (a = 5.437 Å), and is 10.9 Å thick, with its lowest 50% of atoms held and Si outermost. In rev-vdW-DF2 it had the lowest surface energy of 18 endings of 9 low-index faces that aren't polar, each in its smallest cell, at chemical potentials midway between those of the film's equilibria with its two neighbouring solids. In rev-vdW-DF2's tests of this slab with Cl, CO and an adatom, a finer k-mesh than the energies' moved an energy of adsorption by up to 0.02 eV (2.5%), a wider cell (where the site was the same) by 0.009 eV (1.1%), and more held layers by 0.01 eV (1.2%), where the percentages are of those energies' mean size.", "method": "Plane-wave PAW DFT in our DFT code. rev-vdW-DF2 made the structures and vibrations, from starts that learned potentials proposed, and r²SCAN+rVV10, optB88-vdW and RPBE are single points on those structures. optB88-vdW is close kin to rev-vdW-DF2, so their agreement shows little. RPBE has no dispersion, so it binds large fragments too weakly, to the slab and to each other. A star marks what is adsorbed. Energies are electronic, with no zero-point energy unless they say so. PET-MAD ran with D3 dispersion. The slab is Ni36Si72, with its lowest 54 atoms held, in a cell of 1.15 nm² by 32.5 Å, with a dipole correction. Its k-mesh is 2×2 shifted for structures and 3×3 shifted for energies, which are extrapolated from a Gaussian smearing of 0.2 eV. Each energy had a search for lower electronic states. rev-vdW-DF2's also tested for a magnet, and the other methods have spin only where it found one. In a bond or a structure the slab's atoms are marked (s) and the layer's (l), and z is from the slab's highest atom under the layer alone. Atoms count as bonded within 1.22 times the sum of their covalent radii plus 0.1 Å, and hollows of different stacking aren't told apart. Wavenumbers are with the slab held still, so by the reduced mass the stretch of a bond to one of its atoms is too low, by up to about half where that atom is much the lighter. The layer is held still too, so the stretch of a heavy atom's bond to one of its light atoms can be several times too low. The layer serves as the surface. Its atoms stay near their places in the lowest arrangement found in which all touch the slab, and none of the slab's moves by over about 1.8 Å. Each energy is taken against that layer alone. Whatever the equation names is added to the whole layer. Whether such a layer would form, or last at a process's temperature, isn't tested here. Each reactant and product is at its lowest found, in a cell of its own with the whole layer. But SiHCl3* was sought by landing the free molecule, so a lower form may lie behind a barrier. A path may pass through such a form, and the values still count from the given one.", "the_layer_alone_in_rev-vdW-DF2": {"copies_by_their_bonds": {"Si to 1 Ni and 3 Si": 9, "Si to 1 Si": 9}, "contacts_of_bonding_length_between_copies": {"Si–Si": 27}}, "search": "The learned potential PET-MAD began 18 scans and 40 guesses with the bonds half made, and refined the lowest. DFT tried 1 of its lowest paths, and a lower one may exist. Moves between sites are taken to be faster than the step.", "known_errors": ["Against 15 barriers of small molecules on Ru, Rh, Ir and NiAl, derived from measurements (three are those of functionals that match molecular beams, one of them RPBE), the mean absolute error was 0.41 eV (46% of the mean size) in rev-vdW-DF2, 0.50 (55%) in r²SCAN+rVV10, 0.35 (39%) in optB88-vdW and 0.16 (18%) in RPBE. On average rev-vdW-DF2 put the 7 from the gas 0.56 eV (77%) too low, the 5 splittings on the surface 0.29 eV (31%) too low and the 3 recombinations 0.28 eV (22%) too high. In rev-vdW-DF2, 29 differences between them of over 0.2 eV (0.87 on average) were 58% off, and 86% had the right sign. So rev-vdW-DF2 missed our pass mark (0.2 eV and 25%, with differences under 50% off and 85% right in sign). RPBE met it. Trends between faces are barely tested. No measured case had a halogen, a precursor or a large ligand, or was on Mo or a silicide.", "That check is of clean faces. Among spectators only two values were checked, water's binding among O on Ru and CO's barrier to burning among O on Rh (with 0.44 of a layer, against the measured 0.5), and the mean absolute error was 0.18 eV (20% of the mean size) in rev-vdW-DF2, 0.33 (37%) in r²SCAN+rVV10, 0.18 (21%) in optB88-vdW and 0.27 (30%) in RPBE. These are too few for a pass.", "A lower arrangement may exist. A fragment that is no step's reactant has seldom had such a start.", "Of 161 random states and tops on covered faces, a search twice as long from another seed found one lower by over 0.1 eV for 29 (18%), by 1.12 eV at most, and only a higher one for 25. It found one for 1 of the 2 that had none.", "In 14 random cases with no spin in the narrower cells, VASP's r²SCAN+rVV10 gave the saddles' heights over their two ends within 0.008 eV of this program's on average (1.0% of their mean size), and 0.04 eV at worst."], "outcome": "The top is a saddle that was converged on DFT's forces, with a negative curvature along its mode. DFT relaxations from its two sides gave the structures before and after it. Those could stop at 0.05 eV/Å, so either may be a shelf and no true minimum.", "top_above_the_reactants_eV": {"covered": {"rev-vdW-DF2": 0.69, "r²SCAN+rVV10": 0.78, "optB88-vdW": 0.75, "RPBE": 0.96, "range": "0.27 eV, 34% of their mean size (0.09 eV without RPBE)"}, "clean": {"rev-vdW-DF2": 0.51, "r²SCAN+rVV10": 0.61, "optB88-vdW": 0.55, "RPBE": 0.66}}, "top_above_the_free_molecule_eV": {"covered": {"rev-vdW-DF2": 0.34, "r²SCAN+rVV10": 0.42, "optB88-vdW": 0.3, "RPBE": 1.19, "range": "0.89 eV, 158% of their mean size (0.12 eV without RPBE)", "signs": "agree"}, "clean": {"rev-vdW-DF2": 0.12, "r²SCAN+rVV10": 0.2, "optB88-vdW": 0.05, "RPBE": 0.9}}, "rise_of_the_top_from_the_clean_face_eV": {"rev-vdW-DF2": 0.22, "r²SCAN+rVV10": 0.22, "optB88-vdW": 0.25, "RPBE": 0.3, "range": "0.08 eV, 32% of their mean size (0.03 eV without RPBE)", "signs": "agree"}, "rates": {"about": "By transition-state theory, at kT/h over the highest in free energy of the top and the two sides, with no tunnelling, diffusion or count of equivalent paths. Where two fragments meet, a constant is per site, and is to be multiplied by both coverages. The adsorbate's atoms vibrate harmonically on a rigid slab, with imaginary modes and those under 50 cm⁻¹ raised to that, which understates the entropy of what is loosely bound. They leave out the layer's own vibrations and the entropy of its arrangements. The products apart have no energy here, so no rise to them is counted.", "°C": [200, 300, 400], "forward": {"rev-vdW-DF2_zero_point_change_to_the_top_eV": -0.09, "rev-vdW-DF2_prefactor_over_the_top_at_300_°C_per_s": "8.8e+11", "log10_rate_constant_per_s": {"rev-vdW-DF2": [5.5, 6.7, 7.5], "r²SCAN+rVV10": [4.6, 5.9, 6.8], "optB88-vdW": [4.9, 6.1, 7.0], "RPBE": [2.7, 4.3, 5.5], "range": [2.8, 2.4, 2.0], "range_without_RPBE": [0.9, 0.8, 0.7]}}, "from_the_gas": {"about": "Of an ideal gas that is trapped at every collision, and then either leaves or takes this step, on 15 sites a nm².", "collisions_per_site_and_s_at_10_Pa": [6900.0, 6300.0, 5800.0], "log10_chance_per_collision": {"rev-vdW-DF2": [-7.3, -6.6, -6.0], "r²SCAN+rVV10": [-8.1, -7.2, -6.6], "optB88-vdW": [-6.9, -6.2, -5.8], "RPBE": [-16.4, -14.1, -12.4], "range": [9.5, 7.9, 6.6], "range_without_RPBE": [1.2, 1.0, 0.8]}}}, "in_rev-vdW-DF2": {"apart": {"SiHCl3*": "no bond to the slab", "H*": "H to 1 Si"}, "along_the_path": {"before": {"eV_against_the_top_on_the_structures_mesh": -0.62, "parting_Si2–H3_Å": 1.48, "bonded": "no bond to the slab"}, "top": {"eV_against_the_top_on_the_structures_mesh": 0.0, "parting_Si2–H3_Å": 1.64, "bonded": "Si to 1 Si; H to 1 Si"}, "after": {"eV_against_the_top_on_the_structures_mesh": -1.17, "parting_Si2–H3_Å": 3.64, "bonded": "Si to 1 Si; H to 1 Si"}}, "at_the_top": {"bonds_to_the_slab_Å": {"Si2–Si(l)": [2.62], "H3–Si(l)": [1.88]}, "own_bonds_Å": {"Cl1–Si2": 2.08, "Si2–H3": 1.64, "Si2–Cl4": 2.14, "Si2–Cl5": 2.1}, "bader_charge_e": -0.38, "bader_charges_e": {"Cl1": -0.73, "Si2": 2.29, "H3": -0.51, "Cl4": -0.71, "Cl5": -0.72}, "work_function_eV": {"the_layer_alone": 4.77, "with_it": 5.34}, "wavenumbers_cm-1": "69i 27 35 40 66 104 153 173 226 358 454 512 574 828 1145", "structure_Å": "Cl1 0.00 0.00 5.61; Si2 0.02 -1.95 4.90; H3 1.36 -1.91 3.95; Cl4 -1.93 -2.72 5.31; Cl5 1.08 -3.14 6.27; Si(l) -0.97 -1.61 2.50; Si(l) 2.70 -1.63 2.66"}}, "notes": ["SiHCl3* is taken as it lands from the gas, with no full bond from its Si to the slab. A form with one may be much lower, and may be the one in which it lands on another face.", "In RPBE the reactant lies above the free molecule at this structure, so barriers and rates from that state mean little there."], "run_times": ["a search for a fragment's layers with the learned potential PET-MAD (129 atoms): 3,088 s on 16 vCPUs (AMD EPYC).", "anneals by molecular dynamics, and relaxations with a learned potential, and not DFT (126 atoms): 99 s on one shared H100.", "relaxations with a learned potential, and not DFT (126 atoms): 1 s on one shared H100.", "rev-vdW-DF2 relaxation of a slab in our DFT code, 2 runs (126 atoms): 71 to 89 s each on 16 vCPUs (AMD EPYC).", "rev-vdW-DF2 single point on a slab in our DFT code, with a search for lower electronic states, 4 runs (126 to 131 atoms): 61 to 689 s each on 16 vCPUs (AMD EPYC, Intel Xeon).", "a search for a fragment's poses with the learned potential PET-MAD (131 atoms): 987 s on 16 vCPUs (Intel Xeon).", "a search for a step's saddles with the learned potential PET-MAD (131 atoms): 2,691 s on 16 vCPUs (AMD EPYC).", "rev-vdW-DF2 search for a saddle and its ends in our DFT code, with the learned potential PET-MAD choosing the steps (131 atoms): 1,106 s on 16 vCPUs (Intel Xeon).", "r²SCAN+rVV10 single point on a slab in our DFT code, with a search for lower electronic states, 2 runs (126 to 131 atoms): 257 to 431 s each on 16 vCPUs (AMD EPYC, Intel Xeon).", "optB88-vdW single point on a slab in our DFT code, with a search for lower electronic states, 2 runs (126 to 131 atoms): 58 to 178 s each on 16 vCPUs (AMD EPYC, Intel Xeon).", "RPBE single point on a slab in our DFT code, with a search for lower electronic states, 2 runs (126 to 131 atoms): 45 to 86 s each on 16 vCPUs (AMD EPYC, Intel Xeon).", "rev-vdW-DF2 force constants of an adsorbate by finite differences in our DFT code (131 atoms): 1,801 s on 16 vCPUs (Intel Xeon)."]}